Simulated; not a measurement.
{"reaction": "GaMe2(SiH3) → GaMe2 + SiH3", "what": "Loss of SiH3 from dimethyl(silyl)gallium as a radical, in the gas", "ligands": {"Me": "methyl", "SiH3": "silyl"}, "about": "Each species is calculated as one uncharged molecule in vacuum, in its lowest form found, whatever its form in a real solid, liquid or vapour. Molecules are chosen to fill series, and some have never been made.", "series": ["Loss of SiH3 from MMe2(SiH3) as a radical, in the gas", "Loss of X from GaMe2X as a radical, in the gas", "Loss of SiH3 from Ga(SiH3)Z2 as a radical, in the gas"], "method": {"program": "The DFT code, in Gaussian basis sets, with all electrons and scalar relativity (X2C).", "structures": "Shapes, conformers and spins were searched with the learned potential OrbMol-v2. The lowest few of each spin were then relaxed in PBE0-D3(BJ), which also gave the harmonic vibrations. That used x2c-TZVPPall on C and H, and the energies' basis on other atoms.", "energies": "Single points on those structures, each with a search for lower electronic states, in x2c-TZVPPall (quadruple zeta from K on) with added diffuse functions, and with no counterpoise correction. Open shells are unrestricted, and so is a singlet where that lowers it. Each species has the spin that is lowest in ωB97M-V, which is the main method. ωB97M(2) is a double hybrid.", "CCSD(T)": "On restricted Hartree–Fock orbitals, in x2c-TZVPPall, plus MP2's change on going to x2c-QZVPPall with added diffuse functions. Hf to Hg instead have cc-pwCVTZ-PP and cc-pwCVQZ-PP, with core potentials. The valence is correlated, with any shells just under it, and the rest is frozen. It isn't extrapolated to a complete basis.", "thermal_terms": "An ideal gas at 1 bar, of rigid rotors with PBE0-D3(BJ)'s unscaled harmonic vibrations. The entropy of modes under about 100 cm⁻¹ is damped by Grimme's formula. Only one conformer counts, so entropies and free energies of floppy molecules are rough. All the methods share these terms, and the spin–orbit shift.", "charges_and_bond_orders": "Intrinsic charges and spin populations come from the DFT code's own form of intrinsic atomic orbitals, and bond orders are Wiberg–Mayer indices in similar orbitals.", "spin_orbit_coupling": "Only degenerate radicals' first-order lowering is counted, from their PBE0 orbitals, or for a free atom from the DFT code's built-in PBE atom."}, "check_against_measurements": "This reaction counts as unchecked, as the check had too few cases like it. On 36 measured main-group bond enthalpies (nearly all to H, halogens or alkyls, and none of them to Ga or In), ωB97M-V is off by a mean of 10 kJ/mol (3.1%), and passes the marks that were set beforehand.", "check_of_the_search": "Of 139 random reactions that were searched again, with 2.5 times the effort and other random starts, 0 of 263 species and 2 of 32 saddles came out over 4 kJ/mol lower. The largest fall in a barrier was 41 kJ/mol (13%). The reaction enthalpies moved by a mean of 0.1 kJ/mol (0.04%). That leaves out 1 whose repeat hadn't ended.", "products_less_reactants": {"enthalpy_at_298_K_kJ_per_mol": {"ωB97M-V": 288.9, "PBE0-D3(BJ)": 280.7, "r²SCAN-D4": 270.5, "ωB97M(2)": 290.4, "CCSD(T)": 290.4}, "agreement": "The 5 values agree on its sign. They span 20 kJ/mol, or 7% of ωB97M-V's.", "its_parts_kJ_per_mol": {"ωB97M-V electronic energy": 298.2, "spin–orbit shift": 0.0, "PBE0-D3(BJ) zero-point energy": -11.1, "heating to 298 K": 1.8}, "PBE0-D3(BJ)_entropy_at_298_K_J_per_mol_K": 149, "ωB97M-V_Gibbs_energy_at_1_bar_kJ_per_mol": {"298 K": 244, "500 K": 213, "700 K": 182}, "D3(BJ)_dispersion's_part_of_PBE0's_value_kJ_per_mol": 6.0}, "the_broken_bond_in_PBE0-D3(BJ)": {"ligand": "SiH3", "distances_Å": {"Ga–Si": 2.411}, "bond_order": 0.94, "relaxed_force_constant_N_per_m": 131, "ligand's_intrinsic_charge_e": -0.12, "ligand's_Bader_charge_e": -0.18, "electronic_energy_to_part_the_unrelaxed_fragments_kJ_per_mol": 293, "their_relaxation_afterwards_kJ_per_mol": {"the rest": -1, "the ligand": -3}}, "ceilings_on_the_rate": {"method": "A rough ceiling, as no path was searched: the equilibrium constant, times the rate at which the two products would rejoin if every collision of hard spheres 5 Å across did so, and at most kT/h. A barrier to rejoining, a change of spin or the need to line up makes the real rate lower, perhaps by powers of ten. It's the forward rate alone, in the high-pressure limit, so a small molecule at a reactor's pressure can be far slower, and a surface far faster. The rates aren't checked against measurements, and an error of 10 kJ/mol changes one 8-fold at 300 °C. The methods share their entropies, whose error can be tenfold too, and isn't in the spread.", "200 °C": {"log10_of_the_rate_per_s": {"ωB97M-V": -14.1, "PBE0-D3(BJ)": -13.2, "r²SCAN-D4": -12.0, "ωB97M(2)": -14.2, "CCSD(T)": -14.2}, "spread_across_methods_in_powers_of_ten": 2.2, "in_ωB97M-V": {"set_by": "the products' parting", "ΔH_kJ_per_mol": 287, "log10_of_the_prefactor_of_exp(−ΔH/RT)_per_s": 17.7}}, "300 °C": {"log10_of_the_rate_per_s": {"ωB97M-V": -8.5, "PBE0-D3(BJ)": -7.8, "r²SCAN-D4": -6.8, "ωB97M(2)": -8.6, "CCSD(T)": -8.6}, "spread_across_methods_in_powers_of_ten": 1.8, "in_ωB97M-V": {"set_by": "the products' parting", "ΔH_kJ_per_mol": 286, "log10_of_the_prefactor_of_exp(−ΔH/RT)_per_s": 17.6}}, "400 °C": {"log10_of_the_rate_per_s": {"ωB97M-V": -4.6, "PBE0-D3(BJ)": -4.0, "r²SCAN-D4": -3.2, "ωB97M(2)": -4.7, "CCSD(T)": -4.7}, "spread_across_methods_in_powers_of_ten": 1.5, "in_ωB97M-V": {"set_by": "the products' parting", "ΔH_kJ_per_mol": 285, "log10_of_the_prefactor_of_exp(−ΔH/RT)_per_s": 17.5}}}, "species": [{"species": "GaMe2(SiH3)", "name": "dimethyl(silyl)gallium", "formula": "C2H9GaSi", "spin": "singlet", "starts_relaxed": {"by the learned potential": 16, "by DFT, until clearly higher": 1}, "in_PBE0-D3(BJ)": {"bonds_to_the_centre": [{"ligand": "Me", "count": 2, "distances_Å": {"Ga–C": 1.964}, "bond_order": 0.9, "relaxed_force_constant_N_per_m": 225, "ligand's_intrinsic_charge_e": -0.3}, {"ligand": "SiH3", "count": 1, "distances_Å": {"Ga–Si": 2.411}, "bond_order": 0.94, "relaxed_force_constant_N_per_m": 131, "ligand's_intrinsic_charge_e": -0.12}], "angles_degrees": {"C–Ga–C": [118], "C–Ga–Si": [120, 122]}, "centre's_charge_e": {"intrinsic": 0.71, "Bader": 1.02}, "dipole_moment_D": 1.16, "highest_filled_level_eV": -7.07, "orbital_gap_eV": 5.65, "zero_point_energy_kJ_per_mol": 249.6, "entropy_at_298_K_J_per_mol_K": 390, "strongest_harmonic_infrared_bands_[cm⁻¹,km/mol]": [[785, 134], [863, 180], [939, 78], [2177, 80], [2192, 208]], "atoms_Å": "Ga 0.000 0.000 0.000; C 1.487 -1.111 0.640; H 2.344 -0.476 0.883; H 1.197 -1.618 1.565; H 1.805 -1.861 -0.083; C -0.702 1.380 1.209; H 0.091 2.094 1.449; H -1.547 1.928 0.794; H -1.011 0.921 2.152; Si -0.922 -0.272 -2.211; H -2.404 -0.112 -2.226; H -0.369 0.777 -3.117; H -0.608 -1.591 -2.830"}}, {"species": "GaMe2", "name": "dimethylgallium", "formula": "C2H6Ga", "spin": "doublet", "⟨S²⟩_in_ωB97M-V": 0.752, "starts_relaxed": {"by the learned potential": 16, "by DFT, until clearly higher": 1}, "in_PBE0-D3(BJ)": {"bonds_to_the_centre": [{"ligand": "Me", "count": 2, "distances_Å": {"Ga–C": 1.987}, "bond_order": 0.91, "relaxed_force_constant_N_per_m": 194, "ligand's_intrinsic_charge_e": -0.29}], "angles_degrees": {"C–Ga–C": [119]}, "centre's_charge_e": {"intrinsic": 0.59, "Bader": 0.81}, "centre's_intrinsic_spin_population": 0.76, "dipole_moment_D": 0.6, "highest_filled_level_eV": -4.92, "orbital_gap_eV": 3.0, "zero_point_energy_kJ_per_mol": 183.1, "entropy_at_298_K_J_per_mol_K": 323, "strongest_harmonic_infrared_bands_[cm⁻¹,km/mol]": [[501, 15], [542, 47], [774, 46], [3034, 21], [3117, 23]], "atoms_Å": "Ga 0.000 0.000 0.000; C -1.288 1.513 0.033; H -2.284 1.221 0.361; H -0.901 2.288 0.702; H -1.352 1.936 -0.973; C 1.880 0.365 -0.533; H 2.501 -0.528 -0.547; H 2.306 1.087 0.170; H 1.880 0.819 -1.527"}}, {"species": "SiH3", "name": "silyl radical", "formula": "H3Si", "smiles": "[SiH3]", "spin": "doublet", "⟨S²⟩_in_ωB97M-V": 0.751}], "run_times": ["search over shapes, conformers and spins, with the learned potential OrbMol-v2, 3 runs (4 to 13 atoms): 11 to 38 s each on 4 vCPUs (AMD EPYC).", "PBE0-D3(BJ) relaxations and vibrations, in the DFT code, 3 runs (4 to 13 atoms): 9 to 122 s each on 4 vCPUs (AMD EPYC).", "single points in four functionals, with PBE0's charges and bond orders, in the DFT code, 3 runs (4 to 13 atoms): 11 to 103 s each on 4 vCPUs (AMD EPYC).", "CCSD(T) in a triple-zeta basis, and MP2 in a quadruple-zeta one, in the DFT code (13 atoms): 41 s on 16 vCPUs (AMD EPYC).", "CCSD(T) in a triple-zeta basis, and MP2 in a quadruple-zeta one, in the DFT code (9 atoms): 42 s on 8 vCPUs (AMD EPYC).", "CCSD(T) in a triple-zeta basis, and MP2 in a quadruple-zeta one, in the DFT code (4 atoms): 4 s on 4 vCPUs (AMD EPYC).", "PBE0-D3(BJ) single points of the two unrelaxed fragments, in the DFT code (9 atoms): 12 s on 4 vCPUs (AMD EPYC)."]}